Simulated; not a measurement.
{"material": "MoTeSe on MoSe₂", "family": "stacked monolayers of transition-metal dichalcogenides", "design": {"first": "MoSe2", "second": "MoTeSe"}, "what": "The band offsets of one monolayer on another. The barrier for an electron is the second sheet's conduction edge less the first's, and for a hole the first's valence edge less the second's. Where a sheet's two faces are of different elements, the one named last faces the other sheet. A polar sheet's free structure may be given either way up. No sheet's stability was tested. Structures are Cartesian, in Å.", "method": "Each free sheet is relaxed in r²SCAN+rVV10 within its structure type, after a rough relaxation in PBEsol. Its band edges against the vacuum are HSE06's, with r²SCAN's shift by spin–orbit coupling. A slightly strained common cell, relaxed in r²SCAN+rVV10, adds the dipole that joining makes. It stands for a twisted or incommensurate stack, on which the spacing and binding depend. The sheets' mixing of states and screening of each other are left out, as are excitons, and an alloy is one ordered cell. All is in VASP, without spin polarisation.", "check_against_measurements": {"summary": "Five measured barriers for electrons, all between dichalcogenides of Mo, W or Pt, were missed by 0.07 eV on average, and the difference between two that share a sheet by 0.13 eV, against 0.29 for predicting no change. Three are differences of excitons' energies that neglect their binding, so are probably too small (Baranowski 2017, Catanzaro 2023, Zhao 2024), one is converted from a valence offset (Li 2021, with Goryca 2019's gaps), and the only one from tunnelling spectra was missed by 0.26 eV (Zhang 2025). No polar sheet, no sheet of Zr, Hf or Pd, and no gap or binding energy was checked.", "properties": {"barrier for electrons": {"bar": "missed, with only five measured junctions and four independent changes, where it asks for six of each (their error in a change was 0.13 eV, against 0.29 for predicting none)", "least_change_taken_as_resolved": "0.3 eV"}}, "failed": {"barrier for holes": "an error in a change of 1.12 eV, against a bar of 0.35 and 1.07 for predicting no change, mostly through three doubtful measurements among nine"}}, "caution": "Some of these results are doubtful; see the notes after them.", "first": {"name": "MoSe2", "formula": "MoSe2", "structure_type": "trigonal prisms, like MoS₂", "edges_against_the_facing_vacuum_eV": {"r2SCAN": {"valence": -5.551, "conduction": -3.987}, "HSE06": {"valence": -5.744, "conduction": -3.84}, "HSE06_with_spin_orbit_shift": {"valence": -5.643, "conduction": -3.849}}, "edges_in_this_cell's_zone": ["K", "K"], "gap_eV": 1.795, "least_direct_gap_eV": 1.795, "vacuum_rise_from_far_to_facing_side_eV": 0.0, "before_relaxing": {"symbols": ["Se", "Mo", "Se"], "cell": [[3.3536, 0.0, 0.0], [-1.6768, 2.904303, 0.0], [0.0, 0.0, 17.349461]], "positions": [[-0.0, 1.936202, 7.0], [0.0, 0.0, 8.674731], [-0.0, 1.936202, 10.349461]]}, "relaxed": {"symbols": ["Se", "Mo", "Se"], "cell": [[3.307754, 0.0, 0.0], [-1.653877, 2.864599, 0.0], [0.0, 0.0, 17.318361]], "positions": [[-0.0, 1.909733, 7.0], [-0.0, 0.0, 8.65918], [-0.0, 1.909733, 10.318361]]}}, "second": {"name": "MoTeSe", "formula": "MoTeSe", "structure_type": "trigonal prisms, like MoS₂", "edges_against_the_facing_vacuum_eV": {"r2SCAN": {"valence": -5.721, "conduction": -4.343}, "HSE06": {"valence": -5.924, "conduction": -4.208}, "HSE06_with_spin_orbit_shift": {"valence": -5.808, "conduction": -4.215}}, "edges_in_this_cell's_zone": ["K", "K"], "gap_eV": 1.592, "least_direct_gap_eV": 1.592, "vacuum_rise_from_far_to_facing_side_eV": 0.82, "before_relaxing": {"symbols": ["Se", "Mo", "Te"], "cell": [[3.3536, 0.0, 0.0], [-1.6768, 2.904303, 0.0], [0.0, 0.0, 17.613473]], "positions": [[-0.0, 1.936202, 7.0], [0.0, 0.0, 8.674731], [-0.0, 1.936202, 10.613473]]}, "relaxed": {"symbols": ["Se", "Mo", "Te"], "cell": [[3.423682, 0.0, 0.0], [-1.711841, 2.964995, 0.0], [0.0, 0.0, 17.458476]], "positions": [[-0.0, 1.976664, 7.0], [-0.0, 0.0, 8.606471], [-0.0, 1.976664, 10.458476]]}}, "alignment": "type II, with electrons in MoTeSe and holes in MoSe₂, 1.46 eV apart", "barriers_from_first_into_second_eV": {"electron": -0.333, "hole": 0.131}, "stack": {"principal_strains": [[-0.0028, -0.0028], [0.0028, 0.0028]], "spacing_A": 3.521, "rigid_binding_meV_per_A2": 17.36, "rise_of_second_sheet_by_the_dipole_eV": 0.034, "before_relaxing": {"symbols": ["Se", "Mo", "Se", "Se", "Mo", "Se", "Se", "Mo", "Se", "Se", "Mo", "Se", "Se", "Mo", "Se", "Se", "Mo", "Se", "Se", "Mo", "Se", "Se", "Mo", "Se", "Se", "Mo", "Se", "Se", "Mo", "Se", "Se", "Mo", "Se", "Se", "Mo", "Se", "Se", "Mo", "Se", "Se", "Mo", "Te", "Se", "Mo", "Te", "Se", "Mo", "Te", "Se", "Mo", "Te", "Se", "Mo", "Te", "Se", "Mo", "Te", "Se", "Mo", "Te", "Se", "Mo", "Te", "Se", "Mo", "Te", "Se", "Mo", "Te", "Se", "Mo", "Te", "Se", "Mo", "Te"], "cell": [[11.893175, 0.0, 0.0], [5.946587, 10.299792, 0.0], [0.0, 0.0, 24.052837]], "positions": [[10.520885, 8.187014, 7.0], [9.148596, 9.5075, 8.65918], [10.520885, 8.187014, 10.318361], [13.722894, 7.394722, 7.0], [12.350604, 8.715208, 8.65918], [13.722894, 7.394722, 10.318361], [5.031728, 6.60243, 7.0], [15.552613, 7.922917, 8.65918], [5.031728, 6.60243, 10.318361], [8.233737, 5.810139, 7.0], [6.861447, 7.130625, 8.65918], [8.233737, 5.810139, 10.318361], [11.435745, 5.017847, 7.0], [10.063456, 6.338333, 8.65918], [11.435745, 5.017847, 10.318361], [2.744579, 4.225555, 7.0], [13.265464, 5.546042, 8.65918], [2.744579, 4.225555, 10.318361], [5.946588, 3.433264, 7.0], [4.574298, 4.75375, 8.65918], [5.946588, 3.433264, 10.318361], [9.148596, 2.640972, 7.0], [7.776307, 3.961458, 8.65918], [9.148596, 2.640972, 10.318361], [12.350605, 1.84868, 7.0], [10.978315, 3.169167, 8.65918], [12.350605, 1.84868, 10.318361], [3.659439, 1.056389, 7.0], [2.287149, 2.376875, 8.65918], [3.659439, 1.056389, 10.318361], [6.861448, 0.264097, 7.0], [5.489158, 1.584583, 8.65918], [6.861448, 0.264097, 10.318361], [16.010043, 9.771597, 7.0], [8.691167, 0.792292, 8.65918], [16.010043, 9.771597, 10.318361], [7.318877, 8.979305, 7.0], [0.0, 0.0, 8.65918], [7.318877, 8.979305, 10.318361], [14.18537, 7.036527, 13.594361], [15.176469, 8.75316, 15.200832], [14.18537, 7.036527, 17.052837], [11.212077, 5.319895, 13.594361], [12.203175, 7.036528, 15.200832], [11.212077, 5.319895, 17.052837], [11.212077, 1.886631, 13.594361], [12.203175, 3.603264, 15.200832], [11.212077, 1.886631, 17.052837], [8.238783, 7.036527, 13.594361], [9.229881, 8.75316, 15.200832], [8.238783, 7.036527, 17.052837], [8.238783, 3.603263, 13.594361], [9.229881, 5.319896, 15.200832], [8.238783, 3.603263, 17.052837], [8.238783, 0.169999, 13.594361], [9.229881, 1.886632, 15.200832], [8.238783, 0.169999, 17.052837], [5.265489, 5.319895, 13.594361], [6.256587, 7.036528, 15.200832], [5.265489, 5.319895, 17.052837], [5.265489, 1.886631, 13.594361], [6.256587, 3.603264, 15.200832], [5.265489, 1.886631, 17.052837], [11.212076, 8.753159, 13.594361], [6.256588, 0.17, 15.200832], [11.212076, 8.753159, 17.052837], [2.292195, 3.603263, 13.594361], [3.283293, 5.319896, 15.200832], [2.292195, 3.603263, 17.052837], [2.292196, 0.169999, 13.594361], [3.283294, 1.886632, 15.200832], [2.292196, 0.169999, 17.052837], [5.265489, 8.753159, 13.594361], [0.31, 0.17, 15.200832], [5.265489, 8.753159, 17.052837]]}, "relaxed": {"symbols": ["Se", "Mo", "Se", "Se", "Mo", "Se", "Se", "Mo", "Se", "Se", "Mo", "Se", "Se", "Mo", "Se", "Se", "Mo", "Se", "Se", "Mo", "Se", "Se", "Mo", "Se", "Se", "Mo", "Se", "Se", "Mo", "Se", "Se", "Mo", "Se", "Se", "Mo", "Se", "Se", "Mo", "Se", "Se", "Mo", "Te", "Se", "Mo", "Te", "Se", "Mo", "Te", "Se", "Mo", "Te", "Se", "Mo", "Te", "Se", "Mo", "Te", "Se", "Mo", "Te", "Se", "Mo", "Te", "Se", "Mo", "Te", "Se", "Mo", "Te", "Se", "Mo", "Te", "Se", "Mo", "Te"], "cell": [[11.893175, 0.0, 0.0], [5.946587, 10.299792, 0.0], [0.0, 0.0, 24.299635]], "positions": [[10.520627, 8.18716, 7.000507], [9.147674, 9.507827, 8.66345], [10.517765, 8.185269, 10.323492], [13.722943, 7.394761, 7.000296], [12.349134, 8.715742, 8.661914], [13.720398, 7.397195, 10.320638], [5.031638, 6.602544, 7.000741], [15.552596, 7.923685, 8.662752], [5.031137, 6.604227, 10.326668], [8.233531, 5.810446, 7.000492], [6.861659, 7.130693, 8.663757], [8.233317, 5.806434, 10.3263], [11.435605, 5.017721, 7.000167], [10.062884, 6.337609, 8.661771], [11.436989, 5.014939, 10.318909], [2.744437, 4.225368, 7.000175], [13.265785, 5.546415, 8.6607], [2.747644, 4.22828, 10.322201], [5.946577, 3.433328, 7.0], [4.575483, 4.754577, 8.662494], [5.947512, 3.433651, 10.329686], [9.148617, 2.640995, 7.000726], [7.776514, 3.960607, 8.662943], [9.149347, 2.638789, 10.327187], [12.350757, 1.848835, 7.000305], [10.97872, 3.167758, 8.661904], [12.353733, 1.849031, 10.325655], [3.659391, 1.056311, 7.000827], [2.287809, 2.377261, 8.662627], [3.660651, 1.057539, 10.328139], [6.861616, 0.264096, 7.00054], [5.488846, 1.585259, 8.66315], [6.858876, 0.26518, 10.327882], [16.00972, 9.771551, 7.000483], [8.690641, 0.791757, 8.66323], [16.00841, 9.772903, 10.328], [7.318931, 8.979048, 7.000557], [6e-05, -0.000284, 8.66385], [7.318755, 8.97861, 10.328704], [14.188518, 7.034168, 13.851107], [15.177342, 8.753639, 15.450261], [14.185242, 7.036634, 17.299391], [11.209971, 5.322151, 13.852344], [12.203671, 7.037004, 15.451539], [11.21233, 5.319813, 17.299635], [11.20854, 1.887033, 13.846086], [12.202566, 3.602959, 15.451078], [11.212203, 1.886826, 17.299128], [8.23939, 7.038833, 13.845559], [9.230094, 8.753614, 15.449918], [8.238816, 7.036587, 17.299083], [8.236437, 3.604384, 13.844349], [9.228683, 5.320493, 15.451012], [8.23896, 3.603335, 17.299221], [8.239918, 0.170997, 13.84382], [9.229468, 1.88726, 15.450733], [8.238954, 0.169837, 17.299321], [5.265909, 5.316553, 13.844392], [6.256284, 7.036373, 15.449651], [5.265535, 5.319915, 17.299299], [5.26668, 1.886183, 13.842937], [6.256203, 3.602988, 15.450977], [5.265421, 1.886737, 17.299181], [11.21577, 8.755985, 13.848203], [6.257519, 0.170483, 15.451072], [11.212111, 8.752994, 17.299288], [2.290617, 3.599683, 13.849382], [3.283526, 5.318769, 15.451153], [2.292193, 3.60341, 17.299341], [2.292017, 0.170808, 13.843353], [3.283585, 1.885543, 15.450614], [2.292354, 0.169881, 17.299136], [5.266367, 8.751581, 13.843963], [0.309905, 0.169852, 15.449264], [5.2655, 8.753206, 17.298946]]}}, "notes_on_the_results": {"warnings": ["One barrier is too near zero for this method to settle the type of alignment."]}, "run_times": ["r²SCAN+rVV10 relaxation of a free sheet in VASP, on 10×10 k-points (3 atoms): 293 s on 16 vCPUs (Intel Xeon).", "r²SCAN and HSE06 bands of a free sheet in VASP, on 18×18 k-points, 2 runs (3 atoms): 258 to 312 s each on 16 vCPUs (Intel Xeon).", "r²SCAN bands of a free sheet with spin–orbit coupling in VASP, on 36×36 k-points, 2 runs (3 atoms): 416 to 449 s each on 16 vCPUs (Intel Xeon).", "r²SCAN+rVV10 relaxation of a free sheet in VASP, on 9×9 k-points (3 atoms): 276 s on 16 vCPUs (Intel Xeon).", "r²SCAN+rVV10 search for the stack's spacing in VASP, on 2×2 k-points (75 atoms): 1,173 s on 60 vCPUs (Intel Xeon).", "r²SCAN+rVV10 relaxation of the stack in VASP, on 2×2 k-points (75 atoms): 1,280 s on 60 vCPUs (AMD EPYC).", "r²SCAN+rVV10 energy and dipole of the stack in VASP, on 2×2 k-points (75 atoms): 816 s on 60 vCPUs (AMD EPYC).", "r²SCAN+rVV10 energy and dipole of the stack's lower sheet in VASP, on 2×2 k-points (39 atoms): 371 s on 60 vCPUs (AMD EPYC).", "r²SCAN+rVV10 energy and dipole of the stack's upper sheet in VASP, on 2×2 k-points (36 atoms): 467 s on 60 vCPUs (AMD EPYC)."]}